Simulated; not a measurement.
{"material": "amorphous Ge₃₁Se₆₃Te₆", "family": "infrared chalcogenide glasses", "design": {"base": "Se", "second": "Ge", "second_percent": 31, "third": "Te", "third_percent": 6, "fourth": null, "fourth_percent": 0}, "nominal_atomic_percent": {"Ge": 31.0, "Se": 63.0, "Te": 6.0}, "method": "One cell of this glass, which learned potentials quenched from the melt and DFT then relaxed. One cell's values scatter about the glass's. The melts were cooled under a load, which was chosen to bring six trial glasses near their measured densities. So fast a quench leaves more disorder than a real glass has, and the composition may really crystallise or unmix. VASP then calculated the cells in r²SCAN+rVV10 at one k-point, without spin. A cell counts as relaxed if no force is over 0.15 eV/Å. A learned potential proposes how the ions follow a strain or a field, and directions in which it slides are pinned. That can leave one cell's modulus a fifth too high. The moduli are Voigt's averages, an upper bound. Neighbours are counted within 0.4 Å of the sum of their covalent radii but not across four-membered rings, and their means are over the atoms. The mean bond length averages each kind of bond's median. The formation energy is from the elements' crystals and molecules, whose runs had their own cutoff and k-meshes, with no correction. The electrons' responses are plain r²SCAN's. The spectrum is of independent electrons on a finer mesh, with the empty bands raised by HSE06's shift. Tauc's line is fitted where α is 100,000 to 400,000 per cm. The index is at 1550 nm, from that spectrum alone. The index leaves out the defects' absorption, below the Tauc gap or under 0.25 eV in r²SCAN. A nearly gapless cell's index can be a fifth from the others'.", "check_against_measurements": {"summary": "Against measurements on chalcogenide films and glasses, this method's mean error, and its root-mean-square error in a change, were: density 3% low and 4% (32 cases, and 1 with no value); Young's modulus 14% low and 20% (32 cases); index 7% high and 11% (18 cases); dielectric constant κ 4% high and 24% (8 cases, and 2 with no value); Tauc gap 22% low and 29% (27 cases). Over amorphous materials of all sorts, they were 1% high and 2% for 50 bond lengths, and 1% high and 13% for 53 coordination numbers. Between like materials the Tauc gap did no better than predicting no change. There were too few cases to judge dielectric constant κ. No formation energy or thermal conductivity was compared.", "properties": {"density": {"bar": "met", "least_change_taken_as_resolved": "10%"}, "Young's modulus": {"bar": "missed, with an error in a change of 20%, against a bar of 13% and 44% for predicting no change", "least_change_taken_as_resolved": "22%"}, "refractive index": {"bar": "missed, with an error in a change of 11%, against a bar of 3.5% and 22% for predicting no change", "least_change_taken_as_resolved": "13%"}, "mean bond length": {"bar": "missed, with an error in a change of 2.7% among films, against a bar of 2% and 22% for predicting no change", "least_change_taken_as_resolved": "4%"}, "mean coordination number": {"bar": "missed, with an error in a change of 13% (15% among films), against a bar of 10% and 69% for predicting no change", "least_change_taken_as_resolved": "17%"}}, "failed": {"Tauc gap, between like materials": "an error in a change of 29%, against a bar of 9% and 24% for predicting no change"}}, "atoms_in_the_cell": {"Ge": 31, "Se": 63, "Te": 6}, "density_g_per_cm3": 4.185, "youngs_modulus_gpa": 12.722, "mean_coordination": 2.62, "mean_bond_length_angstrom": 2.4, "formation_energy_ev_per_atom": -0.163, "static_dielectric_constant": 7.963, "refractive_index": 2.504, "tauc_gap_ev": 1.315, "bulk_modulus_gpa": 8.748, "shear_modulus_gpa": 5.058, "electronic_dielectric_constant": 5.991, "hse06_gap_between_levels_at_gamma_ev": 1.567, "failures": [], "structure_from_the_learned_potential": {"cubic_cell_side_angstrom": 14.648, "positions_angstrom": {"Ge": [[5.053, 14.324, 8.155], [13.201, 2.566, 5.047], [0.261, 3.921, 7.27], [1.312, 0.208, 13.384], [14.374, 12.393, 0.931], [1.623, 2.033, 5.244], [13.655, 8.666, 10.688], [3.288, 3.34, 0.747], [8.32, 7.379, 9.11], [8.897, 3.81, 0.514], [1.403, 6.56, 9.112], [7.708, 14.54, 9.718], [1.245, 6.207, 1.071], [12.131, 11.635, 10.166], [14.394, 9.457, 1.468], [7.229, 4.034, 3.992], [9.242, 6.355, 12.518], [9.215, 6.296, 5.837], [6.624, 8.677, 11.858], [4.0, 5.984, 3.486], [9.688, 13.442, 3.06], [7.511, 13.688, 0.74], [2.676, 11.659, 7.034], [1.307, 11.416, 4.233], [3.154, 7.937, 6.99], [10.896, 3.343, 13.053], [4.139, 13.9, 14.3], [10.563, 8.372, 8.379], [4.738, 7.347, 14.628], [10.673, 0.351, 10.584], [5.923, 10.738, 14.623]], "Se": [[0.16, 2.234, 3.36], [11.025, 1.748, 4.931], [3.711, 6.25, 8.632], [10.418, 10.76, 8.656], [8.03, 14.585, 4.292], [7.287, 6.724, 7.091], [12.472, 13.87, 9.498], [5.652, 1.051, 10.008], [2.471, 7.932, 14.616], [13.733, 7.238, 0.954], [4.369, 12.088, 1.169], [12.146, 1.741, 11.835], [0.133, 4.549, 9.498], [5.093, 5.508, 1.4], [13.282, 4.846, 5.798], [4.88, 4.015, 4.474], [12.555, 10.999, 1.605], [8.951, 8.736, 12.489], [1.057, 10.735, 14.58], [11.217, 3.315, 0.761], [8.387, 6.084, 3.621], [6.956, 12.886, 8.188], [1.656, 5.747, 3.377], [5.154, 10.479, 12.427], [2.89, 13.48, 8.56], [6.225, 0.24, 13.788], [4.501, 3.075, 13.212], [9.735, 14.487, 0.94], [5.018, 0.943, 6.083], [2.536, 0.671, 0.741], [0.777, 1.986, 11.911], [11.85, 13.779, 4.022], [9.328, 1.493, 9.012], [10.822, 8.007, 6.001], [0.721, 13.28, 2.926], [3.118, 0.259, 4.883], [9.125, 11.412, 5.511], [0.383, 11.623, 6.424], [5.485, 6.673, 12.484], [1.132, 4.224, 14.502], [6.394, 13.594, 2.89], [11.459, 5.515, 12.255], [8.578, 2.821, 12.997], [12.43, 8.91, 12.727], [0.767, 7.596, 7.068], [12.469, 7.228, 9.19], [8.994, 13.581, 11.508], [1.06, 7.605, 11.205], [3.635, 11.648, 4.856], [6.115, 8.791, 1.249], [0.832, 9.213, 3.568], [14.445, 1.523, 6.944], [2.462, 3.933, 6.42], [8.148, 5.484, 10.548], [6.691, 9.034, 9.539], [9.252, 11.077, 3.213], [8.124, 11.545, 14.599], [13.79, 14.199, 14.15], [7.444, 2.706, 2.021], [8.525, 6.116, 0.137], [14.257, 10.724, 9.721], [2.851, 13.33, 12.39], [3.571, 9.893, 8.305]], "Te": [[2.906, 3.346, 11.298], [11.695, 11.358, 12.693], [7.744, 2.895, 6.314], [11.503, 12.168, 6.117], [10.26, 3.928, 6.553], [4.54, 8.17, 4.773]]}}, "structure_relaxed_by_dft": {"cubic_cell_side_angstrom": 14.692, "positions_angstrom": {"Ge": [[4.93, 14.305, 8.19], [12.908, 2.952, 4.504], [0.001, 4.022, 6.982], [1.341, 0.175, 13.51], [14.433, 12.463, 1.009], [1.293, 1.931, 5.134], [13.663, 8.548, 10.609], [3.344, 3.418, 0.535], [8.263, 7.414, 9.221], [9.031, 3.75, 0.488], [1.358, 6.421, 9.038], [7.768, 14.429, 9.471], [1.359, 6.266, 0.993], [12.175, 11.574, 10.161], [14.506, 9.503, 1.45], [7.375, 4.028, 4.086], [9.268, 6.378, 12.582], [9.12, 6.379, 6.041], [6.733, 8.777, 12.076], [4.085, 5.865, 3.454], [9.786, 13.66, 3.555], [7.633, 13.825, 1.035], [2.794, 11.543, 7.052], [1.45, 11.384, 4.208], [3.191, 7.813, 6.966], [10.877, 3.3, 12.886], [4.273, 14.049, 14.459], [10.494, 8.405, 8.527], [4.832, 7.469, 0.104], [10.741, 0.206, 10.35], [6.029, 10.872, 0.196]], "Se": [[0.068, 2.254, 3.135], [10.871, 2.454, 3.775], [3.675, 6.084, 8.582], [10.157, 10.658, 9.243], [7.989, 0.147, 4.559], [7.139, 6.969, 7.201], [12.642, 13.775, 9.465], [5.789, 0.995, 9.941], [2.571, 8.054, 14.679], [13.88, 7.286, 0.889], [4.428, 12.245, 1.305], [12.102, 1.718, 11.598], [14.666, 4.482, 9.282], [5.24, 5.546, 1.39], [13.284, 5.144, 5.465], [4.973, 3.912, 4.453], [12.638, 11.013, 1.635], [9.068, 8.774, 12.656], [1.105, 10.855, 14.644], [11.359, 3.175, 0.53], [8.428, 6.124, 3.772], [6.762, 12.793, 8.052], [1.747, 5.617, 3.263], [5.28, 10.577, 12.682], [2.847, 13.314, 8.652], [6.387, 0.305, 14.007], [4.53, 2.996, 13.054], [9.865, 14.549, 1.32], [4.679, 1.04, 6.249], [2.588, 0.756, 0.792], [0.739, 1.933, 12.054], [11.787, 14.099, 4.774], [9.522, 1.042, 8.503], [10.667, 8.147, 6.128], [0.693, 13.295, 3.05], [2.903, 0.187, 4.975], [9.473, 11.508, 5.996], [0.519, 11.431, 6.397], [5.583, 6.779, 12.667], [1.233, 4.392, 14.303], [6.401, 13.821, 3.113], [11.432, 5.503, 12.096], [8.544, 2.829, 13.001], [12.396, 8.889, 12.611], [0.794, 7.58, 7.035], [12.43, 7.162, 9.117], [9.018, 13.59, 11.348], [1.022, 7.476, 11.134], [3.773, 11.652, 4.885], [6.178, 8.881, 1.429], [1.007, 9.193, 3.478], [13.94, 1.732, 6.586], [2.255, 3.771, 6.296], [8.006, 5.545, 10.701], [6.717, 9.137, 9.766], [9.187, 11.348, 3.664], [8.226, 11.663, 0.257], [13.844, 14.333, 14.356], [7.545, 2.751, 2.039], [8.684, 6.08, 0.177], [14.203, 10.554, 9.512], [2.984, 13.43, 12.542], [3.723, 9.755, 8.267]], "Te": [[2.916, 2.919, 11.12], [12.157, 11.419, 12.736], [7.681, 3.147, 6.556], [11.986, 11.799, 5.935], [10.099, 4.246, 7.101], [4.559, 8.074, 4.75]]}}, "run_times": ["melt and quench on a learned NEP in LAMMPS, and an anneal on PET-MAD-S 1.6, 6 runs (100 atoms): 1,146 to 5,193 s each on 4 vCPUs (AMD EPYC, Intel Xeon).", "r²SCAN+rVV10 relaxation in VASP, 6 runs (100 atoms): 609 to 1,666 s each on 16 vCPUs (AMD EPYC, Intel Xeon).", "r²SCAN response to a field in VASP, 4 runs (100 atoms): 1,063 to 2,547 s each on 16 vCPUs (AMD EPYC, Intel Xeon).", "r²SCAN+rVV10 force constants in VASP, 4 runs (100 atoms): 454 to 828 s each on 16 vCPUs (AMD EPYC, Intel Xeon).", "r²SCAN+rVV10 elastic constants in VASP, 6 runs (100 atoms): 857 to 1,342 s each on 16 vCPUs (AMD EPYC).", "HSE06 levels in VASP, 4 runs (100 atoms): 148 to 234 s each on 16 vCPUs (AMD EPYC, Intel Xeon).", "r²SCAN optical spectrum in VASP, 4 runs (100 atoms): 426 to 684 s each on 16 vCPUs (AMD EPYC, Intel Xeon)."]}